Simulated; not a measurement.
{"formula": "Ba2Sn3O8", "space_group": "C2/m", "property": "point defect", "of": {"defect": "interstitial H"}, "method": {"name": "r²SCAN supercell at one k-point, searched from several starting structures in PBEsol, corrected for its size, and set against HSE06's band edges", "program": "VASP 6.6.1, with our DFT code for the band edges and the permittivity, and pydefect 0.10.1 for the correction", "known_error": "This sort of defect wasn't checked systematically, but donors' levels deeper than 0.1 eV were 0.4 eV from measured ones on average, and anion vacancies' 0.6 eV; formation energies were 0.5 eV off for Schottky and Frenkel pairs, nearly all in halides, and a like calculation of neutral oxygen vacancies was 0.8 eV off."}, "notes": ["Charges from +1 to −1 were calculated, in a supercell of 65 atoms whose images lie 10.2 Å apart. There, at one mean-value k-point, away from Γ, VASP relaxed eleven defect structures with PBEsol, and then, with r²SCAN, the best at each charge that the defect held. A relaxation stops, often at its first step in the second functional, once it is predicted to gain under 4 meV more in the first or 8 meV in the second, and that gain is counted. One that runs out of steps may have up to 50 meV left. The size correction (after Kumagai and Oba) uses a static permittivity of 9.3 to 10.4 by axis.", "Only its likeliest places were calculated, so a lower one may have been missed. Only the nearest neighbours are listed, so longer bonds may be left out. HSE06 often makes so wide a gap too narrow, by a few tenths of an eV or, in the widest, by over 2 eV, so levels may lie further from one edge or both than is given, and one just inside the true gap may be missed. The edges' error also passes into the formation energies of charged states, and of those with a shallow or localised carrier.", "The remaining notes are on the crystal's structure and ground state.", "The gap in r²SCAN is typically 20 to 30% too narrow, by our tests."], "caution": "Some of these results are doubtful; see the notes after them.", "structure": {"cell": {"a": 12.628, "b": 6.49, "c": 5.475, "beta": 110.01}, "sites": [["Ba", "4i", 0.2822, 0, 0.832], ["Sn", "2a", 0, 0, 0], ["Sn", "4h", 0, 0.2594, 0.5], ["O", "4i", 0.0914, 0, 0.4031], ["O", "4i", 0.3966, 0, 0.5215], ["O", "8j", 0.0929, 0.2169, 0.8853]], "relaxed_in": "r²SCAN", "starting_structure": "a calculated one, made by putting other elements into a structure from the Materials Project or the Crystallography Open Database and relaxing it with the learned potential PET-OMat"}, "values": {"host_band_gap_eV": 3.87, "stable_charges": [1, 0], "further_charges_may_be_stable": true, "transition_levels": [{"charges": "+1/0", "above_valence_band_eV": null, "below_conduction_band_eV": null}], "formation_energy_with_fermi_level_at_valence_band_top_eV": {"+1": -1.97, "0": null, "-1": 5.52}, "formation_energy_with_fermi_level_in_mid_gap_eV": -0.03, "growth_for_these_energies": {"favours_the_defect": "most", "chemical_potentials_from_elements_at_0_K_eV": {"H": -0.71}, "in_equilibrium_with": ["H₂ gas at 1000 K and 1 bar"]}, "unpaired_electrons": {"+1": 0, "0": 1}}, "ground_state": {"method": "r²SCAN", "program": "our DFT code", "energy_above_hull_meV_per_atom": 46, "magnetic_order": "none"}, "notes_on_the_results": {"notes": ["Aligned by the mean electrostatic potential, HSE06's valence-band top lies 0.79 eV below r²SCAN's, and its conduction-band bottom 0.24 eV above r²SCAN's, whose gap is 2.83 eV with the supercell's settings. These values leave out spin–orbit coupling, which hardly changes the ground state's gap. Unless it is said below, a deep level stays put while those edges move, so its depth changes by that edge's shift.", "It isn't known whether the defect can turn negative.", "At a charge of +1, it has 1 O at 0.97 Å. At a charge of 0 the defect has the localised electron. 38% of its orbital is on one Sn, with 45% in all on five O nearby. The Sn's 6 bonds to O, of 2.02 to 2.23 Å, lengthen by between 0.06 and 0.42 Å.", "At a charge of −1 it or the atoms near it can rearrange, but the best such structure that was found misses being stable by 0.03 eV where it comes nearest: it has 1 Sn at 1.77 Å and 1 Ba at 2.59 Å, and one O atom has moved 0.9 Å away from it.", "The following capture's numbers are only for information, and aren't settled, since the energy of one of its two charges isn't. At a charge of 0 the defect can capture a hole from the valence-band top, which frees 3.59 eV. The atoms then move, by 3.4 amu^½ Å in mass-weighted distance, and give 1.47 eV to phonons, so the emission peaks at 2.12 eV. Of that relaxation, 0.32 eV is the correction for the cell's size, mostly for the ions' polarisation beyond it. The motion and its forces are only those within the cell. By the forces that set off that motion, the phonons' mean energy is 49 meV, and so the Huang–Rhys factor is 30. That makes the band 0.63 eV wide at half its height in the cold, and 0.73 eV at 300 K. The two states' parabolas cross 0.76 eV up, which is the classical barrier to capture without light. Any error in HSE06's gap passes into these energies.", "At a charge of 0 the electron is loosely trapped. In our tests such ones came out up to 1.1 eV deeper than in HSE06, so that charge's energy and levels aren't settled.", "These numbers aren't settled, and are only for information. With the Fermi level at the valence-band top, the formation energy came out at 1.63 eV at a charge of 0. A localised carrier's energy is from an orbital of the distorted cell without it, and moves with its band edge from r²SCAN to HSE06. Counted from the valence-band top, the runs put the level (+1/0) at 3.59 eV.", "H₂ is taken as no richer than at 1000 K and 1 bar, and all else is at 0 K. Steam and hydrogen's other gaseous compounds are counted only as solids at 0 K, so in a crystal that hydrogen reduces easily the true formation energy is higher. With the Fermi level less than 1.97 eV above the valence-band top its energy is below zero, so it would form until it had pushed the Fermi level back."]}, "run_times": {"this_property": ["Our DFT code, r²SCAN single point (13 atoms, 48 k-points): 6 s on 4 vCPUs (AMD EPYC 9R45).", "Our DFT code, HSE06 single point with band energies (13 atoms, 48 k-points, bands at 3 k-points): 82 s on 16 vCPUs (AMD EPYC).", "Our DFT code, r²SCAN single point with band energies (13 atoms, 100 k-points, bands at 4 k-points): 16 s on 4 vCPUs (AMD EPYC).", "Our DFT code, r²SCAN DFPT Γ-point phonons, permittivity and Born charges with their ground state (13 atoms, 48 k-points, further k-points of its own for the field's response): 29 s on 16 vCPUs (AMD EPYC).", "pydefect, finite-size charge corrections, 14 runs: 2 to 3 s each on 4 vCPUs (AMD EPYC), summing to 36 s.", "Its runs, timed or not, include those on the perfect crystal, and any on an element, but not those behind its hull of competing phases."]}}